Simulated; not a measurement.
{"formula": "Zn2GaV3O11", "space_group": "P-1", "property": "electric field gradients and quadrupole couplings", "method": {"name": "r²SCAN", "program": "dft", "known_error": "In our tests on 74 crystals, 83 quadrupole couplings of various elements lay typically 10% from the measured ones, and within 25% four times in five, though small ones can be far off."}, "notes": ["The gradients are for atoms at rest. Vzz is the tensor's principal value of largest size. A coupling is the size of eQVzz/h, for the isotope's tabulated quadrupole moment Q (Stone, IAEA, INDC(NDS)-0833, 2021). A site's number counts its element's sites in the structure's order.", "The remaining notes are on the crystal's structure and ground state.", "In our tests on thirteen oxides of pentavalent V, the gap in r²SCAN was from 13% narrower than the measured one to 30% wider, and more often wider."], "caution": "Some of these results are doubtful; see the notes after them.", "structure": {"cell": {"a": 6.455, "b": 6.799, "c": 9.845, "alpha": 97.83, "beta": 101.73, "gamma": 101.36}, "sites": [["Zn", "2i", 0.1779, 0.3785, 0.3367], ["Zn", "2i", 0.2147, 0.9953, 0.7221], ["Ga", "2i", 0.3108, 0.3241, 0.9974], ["V", "2i", 0.2447, 0.8223, 0.0252], ["V", "2i", 0.3017, 0.9256, 0.3861], ["V", "2i", 0.3248, 0.5148, 0.7125], ["O", "2i", 0.0182, 0.288, 0.0039], ["O", "2i", 0.1103, 0.0661, 0.3525], ["O", "2i", 0.1527, 0.6823, 0.7245], ["O", "2i", 0.1875, 0.6837, 0.3589], ["O", "2i", 0.255, 0.3001, 0.7864], ["O", "2i", 0.284, 0.0297, 0.9401], ["O", "2i", 0.3057, 0.432, 0.5453], ["O", "2i", 0.3469, 0.922, 0.1951], ["O", "2i", 0.3759, 0.6227, 0.9884], ["O", "2i", 0.3868, 0.9918, 0.5794], ["O", "2i", 0.3931, 0.3709, 0.2111]], "relaxed_in": "r²SCAN", "starting_structure": "a calculated one from the Materials Project"}, "values": {"sites": {"Zn1": {"Vzz_1e21_V_per_m2": 1.35, "asymmetry": 0.32, "isotope": "67Zn", "quadrupole_coupling_size_MHz": 3.97, "highest_NQR_line_MHz": 1.17}, "Zn2": {"Vzz_1e21_V_per_m2": 3.59, "asymmetry": 0.27, "isotope": "67Zn", "quadrupole_coupling_size_MHz": 10.6, "highest_NQR_line_MHz": 3.13}, "Ga": {"Vzz_1e21_V_per_m2": -3.91, "asymmetry": 0.46, "Vzz_axis": "towards a neighbouring O", "isotope": "69Ga", "quadrupole_coupling_size_MHz": 16.2, "highest_NQR_line_MHz": 8.37}, "V1": {"Vzz_1e21_V_per_m2": 3.69, "asymmetry": 0.65, "isotope": "51V", "quadrupole_coupling_size_MHz": 4.64, "highest_NQR_line_MHz": 0.95}, "V2": {"Vzz_1e21_V_per_m2": 3.41, "asymmetry": 0.47, "isotope": "51V", "quadrupole_coupling_size_MHz": 4.28, "highest_NQR_line_MHz": 0.897}, "V3": {"Vzz_1e21_V_per_m2": -2.87, "asymmetry": 0.51, "isotope": "51V", "quadrupole_coupling_size_MHz": 3.61, "highest_NQR_line_MHz": 0.752}, "O1": {"Vzz_1e21_V_per_m2": 4.85, "asymmetry": 0.35, "isotope": "17O", "quadrupole_coupling_size_MHz": 3.0, "highest_NQR_line_MHz": 0.881}, "O2": {"Vzz_1e21_V_per_m2": 2.37, "asymmetry": 0.66, "isotope": "17O", "quadrupole_coupling_size_MHz": 1.47, "highest_NQR_line_MHz": 0.411}, "O3": {"Vzz_1e21_V_per_m2": -4.98, "asymmetry": 0.31, "isotope": "17O", "quadrupole_coupling_size_MHz": 3.09, "highest_NQR_line_MHz": 0.909}, "O4": {"Vzz_1e21_V_per_m2": -2.93, "asymmetry": 0.77, "isotope": "17O", "quadrupole_coupling_size_MHz": 1.81, "highest_NQR_line_MHz": 0.498}, "O5": {"Vzz_1e21_V_per_m2": -3.53, "asymmetry": 0.92, "isotope": "17O", "quadrupole_coupling_size_MHz": 2.18, "highest_NQR_line_MHz": 0.585}, "O6": {"Vzz_1e21_V_per_m2": -4.54, "asymmetry": 0.63, "isotope": "17O", "quadrupole_coupling_size_MHz": 2.81, "highest_NQR_line_MHz": 0.789}, "O7": {"Vzz_1e21_V_per_m2": 2.79, "asymmetry": 0.69, "isotope": "17O", "quadrupole_coupling_size_MHz": 1.73, "highest_NQR_line_MHz": 0.48}, "O8": {"Vzz_1e21_V_per_m2": 3.36, "asymmetry": 0.02, "isotope": "17O", "quadrupole_coupling_size_MHz": 2.08, "highest_NQR_line_MHz": 0.623}, "O9": {"Vzz_1e21_V_per_m2": -5.42, "asymmetry": 0.32, "isotope": "17O", "quadrupole_coupling_size_MHz": 3.35, "highest_NQR_line_MHz": 0.987}, "O10": {"Vzz_1e21_V_per_m2": -5.31, "asymmetry": 0.58, "isotope": "17O", "quadrupole_coupling_size_MHz": 3.29, "highest_NQR_line_MHz": 0.932}, "O11": {"Vzz_1e21_V_per_m2": -4.83, "asymmetry": 0.32, "isotope": "17O", "quadrupole_coupling_size_MHz": 2.99, "highest_NQR_line_MHz": 0.879}}}, "ground_state": {"method": "r²SCAN", "program": "dft", "energy_above_hull_meV_per_atom": 2, "magnetic_order": "none"}, "notes_on_the_results": {"notes": ["By Löwdin's projections, Ga's p orbital along the axis of Vzz holds 0.44 electrons, and the two across it 0.43 each on average. These counts move charge from anions to cations, so they compare only between sites with like neighbours, and to about 0.03 electron. In our tests an imbalance of under 0.2 electron followed the gradient poorly.", "Where the asymmetry is near 1, Vzz's sign and axis say little."]}, "run_times": {"this_property": ["r²SCAN single point with electric field gradients (34 atoms, 112 k-points): 25 s on 16 vCPUs (AMD EPYC).", "r²SCAN single point (34 atoms, 112 k-points): 51 s on 16 vCPUs (AMD EPYC).", "Together these used 20 vCPU-minutes."]}}